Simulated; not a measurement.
{"formula": "VFe2Rh", "space_group": "P4/mmm", "property": "plasma frequency and Fermi velocity", "method": {"name": "r²SCAN", "program": "The DFT code and BoltzTraP2 26.3.1", "known_error": "In our tests on 28 metals, its plasma frequencies missed the measured ones by 13% in the median and were mostly too high, most of all in the magnets Fe and FeSn, at 1.7 and 2.6 times the measured."}, "notes": ["BoltzTraP2 interpolated the bands from 360 irreducible k-points. The sums over the Fermi surface are at 300 K, without spin–orbit coupling. The plasma frequency is Drude's, unscreened. All electrons are taken to have one mean free path λ, which isn't calculated. Correlations that make electrons heavier are left out.", "These are the figures of the magnetic order that is given, and can change much with that order.", "The remaining notes are on the crystal's structure and ground state.", "r²SCAN puts the magnetic metals Cr, Fe and Co too low in energy beside many of their compounds, so one that has been made can seem unstable, most of all where that element is among its competing phases.", "r²SCAN can give a metal moments that are too large, or that the real one lacks, and can choose the wrong order."], "values": {"plasma_frequency_eV": 4.76, "rms_fermi_velocity_1e5_m_per_s": 3.91, "resistivity_times_mean_free_path_1e-16_ohm_m2": 9.5, "lowest_plasma_frequency_eV": 4.73, "highest_plasma_frequency_eV": 4.77, "resistivity_times_mean_free_path_along_best_axis_1e-16_ohm_m2": 9.06, "resistivity_times_mean_free_path_along_worst_axis_1e-16_ohm_m2": 10.5, "spin_polarisation_of_current_percent": -53}, "structure": {"cell": {"a": 3.703, "c": 3.742}, "sites": [["V", "1a", 0, 0, 0], ["Fe", "2e", 0, 0.5, 0.5], ["Rh", "1c", 0.5, 0.5, 0]], "relaxed_in": "r²SCAN", "starting_structure": "a calculated one from the Alexandria database"}, "ground_state": {"method": "r²SCAN", "program": "dft", "energy_above_hull_meV_per_atom": 60, "magnetic_order": "ferrimagnetic"}, "notes_on_the_results": {"notes": ["The plasma frequency is 4.77 eV in the ab plane and 4.73 along c, with a root mean square of 4.76.", "The resistivity times λ is 9.06 × 10⁻¹⁶ Ω m² in the ab plane and 10.5 along c, with a harmonic mean of 9.50.", "The mean plasma frequency is 2.31 eV for the majority spin and 4.16 eV for the minority spin, which add in squares. In these sums the two spins have 0.06 and 0.67 states per eV and atom, with root-mean-square velocities of 6.79 and 3.56 × 10⁵ m/s. With one relaxation time, the current's spin polarisation is 53%, in favour of the minority spin."]}, "run_times": {"this_property": ["r²SCAN single point with band energies (4 atoms, 3,888 k-points, bands at 144 k-points, spin-polarised): 23 s on 4 vCPUs (AMD EPYC).", "r²SCAN single point with band energies, 2 runs (4 atoms, 3,888 k-points, spin-polarised): 11 s (bands at 360 k-points) and 13 s (bands at 320 k-points) on 16 vCPUs (AMD EPYC).", "BoltzTraP2, band interpolation and Boltzmann transport, 2 runs (4 atoms, 10 bands): 14 s (144 irreducible k-points) and 14 s (360 irreducible k-points) on 4 vCPUs (Intel Xeon).", "Together these used 9.8 vCPU-minutes."]}}